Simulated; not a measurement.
{"formula": "CaHfSb2", "space_group": "R-3m", "property": "orbital make-up of the electronic states", "method": {"name": "r²SCAN+rVV10, with Löwdin's projections of the states", "program": "our DFT code", "known_error": "In our tests on 61 crystals, our DFT code and VASP agreed within 0.05 eV on a centre and 1 point on a share nine times in ten, but another choice of orbitals often changes a share by 10 to 60% of itself, and typically moves a centre by 0.1 eV, or by 0.3 for an early metal's d and 0.7 for a metal's p."}, "notes": ["Our DFT code projects the states on free atoms' orbitals, made orthogonal by Löwdin's method, and our own script averages over energy, so counts and shares are approximate.", "A shell's centre is the mean energy of the middle 80% of its filled states, over all its element's atoms, and its marks are the means around their 10% and 90% points. Its count includes its share of the bonds, so a formally empty shell has one too.", "Energies are from the Fermi level, and states are counted down to −17 eV. A shell may have gaps between its marks, so its centre is a mean and needn't be a level. Weight in a distant band can pull a mark far out, and the centre too.", "Densities of states are of both spins, and are converged to about 5%, except beside narrow peaks and in dips. Those at the Fermi level are averaged over about 0.1 eV, so beside a steep edge they take in its tail.", "The rest of the states lies in shells that aren't named, such as most elements' outer s, or in no orbital, as between the atoms. Most metals' empty p shells aren't projected on, so their neighbours' counts and shares take in part of that weight.", "The empty d shell of Ca is projected on for the shares, and not for the counts.", "The d shell of Ca is wide enough to take in part of the neighbours' states, so its weight at the Fermi level can be too high.", "These states are calculated without spin–orbit coupling, which would split Hf 5d and Sb 5p."], "values": {"filled_shells": {"Hf 5d": {"electrons_per_atom": 2.8, "centre_eV": null, "lower_mark_eV": null, "upper_mark_eV": -1.2}, "Sb 5s": {"electrons_per_atom": 1.6, "centre_eV": -9.38, "lower_mark_eV": -10.2, "upper_mark_eV": -7.4}, "Sb 5p": {"electrons_per_atom": 4.2, "centre_eV": -2.52, "lower_mark_eV": -4.2, "upper_mark_eV": -1.1}}, "states_at_the_fermi_level_per_eV_per_atom": 0.18, "mean_states_per_eV_per_atom_in_ranges_from_the_fermi_level": {"−1.5 to 0 eV": 0.38, "−0.3 to 0 eV": 0.16, "0 to 0.3 eV": 0.19, "0 to 1.5 eV": 0.38}, "shares_at_the_fermi_level_percent": {"Hf 5d": 43, "Sb 5p": 35, "Ca 3d": 16, "the rest": 5}, "states_at_the_fermi_level_per_eV_per_atom_of_its_element": {"Ca 3d": 0.12, "Hf 5d": 0.31, "Sb 5s": 0.002, "Sb 5p": 0.13}}, "structure": {"cell": {"a": 4.191, "c": 21.771}, "sites": [["Ca", "3a", 0, 0, 0], ["Hf", "3b", 0, 0, 0.5], ["Sb", "6c", 0, 0, 0.2418]], "relaxed_in": "r²SCAN+rVV10", "starting_structure": "a calculated one from the Alexandria database"}, "ground_state": {"method": "r²SCAN+rVV10", "program": "our DFT code", "energy_above_hull_meV_per_atom": 0, "magnetic_order": "none"}, "notes_on_the_results": {"notes": ["Part of Hf 5d lies far down, among the s bands, which pull its lower mark down to −7.6 eV, and can pull its centre too, which comes out at −2.82 eV, so neither is given as a value.", "Within 1.5 eV of the Fermi level the density of states, per eV and atom and averaged over about 0.1 eV, is highest (0.77) at −1.30 eV. Within 1.5 eV of the Fermi level it is lowest (0.15) at −0.30 eV."]}, "run_times": {"this_property": ["Our DFT code, r²SCAN+rVV10 single point with density of states, 2 runs (4 atoms, 10×10×10 k-mesh, 18×18×18 k-mesh for the density of states): 16 to 17 s each on 16 vCPUs (AMD EPYC).", "Of these, the runs added for the analysis of the shells (methods run: r²SCAN+rVV10) used 4.3 vCPU-minutes.", "Of these, the runs added for the analysis of the Fermi level (methods run: r²SCAN+rVV10) used 4.5 vCPU-minutes.", "A calculation may also rest on runs that weren't added for it."]}}